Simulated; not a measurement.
{"formula": "C12H19N3O5", "space_group": "C2", "property": "relaxed structure and formation energy", "method": {"name": "r²SCAN+rVV10", "program": "dft", "known_error": "On molecular and organic crystals with hydrogen in our tests, none with a Hubbard U, it put 14 formation energies 0.1 eV per atom below their measured enthalpies, and made volumes 5% too small, on average. Its competing phases and elements may have used any of our builds. Put on one zero, their energies agreed within 0.13 meV per atom in nine of ten, but about one magnetic run in fifty ended in another state."}, "notes": ["The hull is built from a list of measured and predicted phases of these elements, in the same method. Most of those were relaxed by a learned potential and then loosely by DFT, which in a few left the potential's cell as it was.", "The formation energy leaves out zero-point energy, which matters with so much hydrogen, and in our tests those of compounds rich in N–H bonds lay 0.06 to 0.19 eV per atom below their measured enthalpies.", "The cohesive energy is relative to free atoms, and not to free molecules.", "An organic compound can lie far above the hull and still keep, since its bonds change only over high barriers.", "The groups are judged by their atoms' distances, and leave out bonds to metals.", "A label such as C1 counts that element's sites, in the structure's order.", "The formation energy is relative to graphite, H₂ molecules, O₂ molecules and N₂ molecules.", "Our list of phases has no other structure of this formula, so none was compared.", "In a crystal of molecules, the gap in r²SCAN+rVV10 was typically 35 to 45% narrower than by G₀W₀ in our tests."], "values": {"formation_energy_eV_per_atom": -0.354, "energy_above_hull_meV_per_atom": 173, "cohesive_energy_eV_per_atom": 4.6, "band_gap_eV": 3.92, "gap_is_direct": false, "least_direct_gap_eV": 3.95, "density_g_per_cm3": 1.45, "volume_Å3_per_atom": 8.38, "magnetic_order": "none", "covalent_groups_of_non_metals_per_formula_unit": {"C12H19N3O5": 1}, "dimensions_of_bonding": 0, "is_polar": true, "nearest_neighbours_Å": {"H–O": 0.98, "H–N": 1.01, "C–H": 1.08, "C–O": 1.24, "C–N": 1.33, "C–C": 1.36}, "neighbours": {"C1": "3 H at 1.09 Å and 1 C at 1.52 Å", "C2 and C5": "2 H at 1.09 to 1.10 Å (106 to 107° apart) and 2 C at 1.50 to 1.52 Å (C–C–C 111 to 116°)", "C3": "1 O at 1.24 Å and 2 N at 1.34 and 1.41 Å", "C4, C8 and C9": "1 H at 1.09 to 1.10 Å, 1 O at 1.41 to 1.43 Å and 2 C at 1.50 to 1.54 Å", "C6": "2 N at 1.33 and 1.34 Å and 1 C at 1.42 Å", "C7": "2 H at 1.09 and 1.10 Å (109° apart), 1 O at 1.42 Å and 1 C at 1.50 Å (O–C–C 111°)", "C10": "1 H at 1.09 Å, 1 O at 1.42 Å, 1 N at 1.45 Å and 1 C at 1.54 Å", "C11": "2 C at 1.36 and 1.50 Å and 1 N at 1.38 Å", "C12": "1 H at 1.08 Å and 2 C at 1.36 and 1.42 Å (C–C–C 119°)", "H1, H2, H4, H6, H7, H8, H9, H10, H11, H12, H13, H15, H16 and H19": "1 C at 1.08 to 1.10 Å", "H3": "1 N at 1.03 Å, facing 1 N at 1.92 Å (N–H···N 179°)", "H5, H17 and H18": "1 O at 0.98 to 0.99 Å, facing 1 O at 1.66 to 1.72 Å (O–H···O 159 to 166°)", "H14": "1 N at 1.01 Å, facing 1 O at 2.19 Å (N–H···O 173°)", "O1": "1 C at 1.24 Å", "O2, O4 and O5": "1 H at 0.98 to 0.99 Å and 1 C at 1.41 to 1.42 Å", "O3": "2 C at 1.42 and 1.43 Å (106° apart)", "N1": "2 C at 1.34 Å (120° apart)", "N2": "2 H at 1.01 and 1.03 Å (120° apart) and 1 C at 1.33 Å", "N3": "3 C (1 at 1.38, 1 at 1.41 and 1 at 1.45 Å)"}, "lowest_mixture_of_other_formulas": [{"formula": "NH3·H2O", "space_group": "Pbca", "share_of_atoms": 0.538, "formation_energy_eV_per_atom": -0.675}, {"formula": "C", "share_of_atoms": 0.308}, {"formula": "H2O", "space_group": "R-3", "share_of_atoms": 0.154, "formation_energy_eV_per_atom": -1.067, "structure_is_from": "the Materials Project"}], "energy_above_that_mixture_meV_per_atom": 173}, "structure": {"cell": {"a": 16.504, "b": 7.653, "c": 11.967, "beta": 120.1}, "sites": [["C", "4c", 0.0407, 0.0104, 0.2097], ["C", "4c", 0.0587, 1, 0.8137], ["C", "4c", 0.1054, 0.4764, 0.8415], ["C", "4c", 0.1306, 0.467, 0.547], ["C", "4c", 0.1292, 0.982, 0.9574], ["C", "4c", 0.1465, 0.4647, 0.0575], ["C", "4c", 0.1481, 0.7926, 0.5192], ["C", "4c", 0.1784, 0.3474, 0.6656], ["C", "4c", 0.1922, 0.6297, 0.5953], ["C", "4c", 0.2263, 0.4785, 0.7783], ["C", "4c", 0.2302, 0.9768, 0.9927], ["C", "4c", 0.2433, 0.4738, 0.0979], ["H", "4c", 0.0475, 0.1178, 0.1545], ["H", "4c", 0.0606, 0.8887, 0.1818], ["H", "4c", 0.05, 0.4564, 0.1188], ["H", "4c", 0.0608, 0.501, 0.528], ["H", "4c", 0.0638, 0.4198, 0.3625], ["H", "4c", 0.065, 0.8889, 0.7608], ["H", "4c", 0.0908, 0.0338, 0.3115], ["H", "4c", 0.0741, 0.1182, 0.7763], ["H", "4c", 0.0894, 0.8321, 0.5317], ["H", "4c", 0.1129, 0.8628, 0.9934], ["H", "4c", 0.1191, 0.0907, 0.009], ["H", "4c", 0.1218, 0.7654, 0.4167], ["H", "4c", 0.1288, 0.2614, 0.6736], ["H", "4c", 0.1696, 0.4523, 0.2391], ["H", "4c", 0.1994, 0.9486, 0.176], ["H", "4c", 0.2056, 0.9714, 0.8005], ["H", "4c", 0.2244, 0.1483, 0.6115], ["H", "4c", 0.2327, 0.4022, 0.447], ["H", "4c", 0.2583, 0.6046, 0.5964], ["O", "4c", 0.0472, 0.4838, 0.7241], ["O", "4c", 0.126, 0.3898, 0.4368], ["O", "4c", 0.2098, 0.6495, 0.7243], ["O", "4c", 0.2129, 0.9336, 0.5622], ["O", "4c", 0.2516, 0.2519, 0.6655], ["N", "4c", 0.0804, 0.4684, 0.9322], ["N", "4c", 0.1195, 0.451, 0.1448], ["N", "4c", 0.2012, 0.4736, 0.8783]], "relaxed_in": "r²SCAN+rVV10", "before_relaxation": {"source": "a measured one from the Crystallography Open Database", "space_group": "C2", "cell": {"a": 16.734, "b": 7.83, "c": 12.028, "beta": 119.12}, "sites": [["C", "4c", 0.03, 0, 0.1976], ["C", "4c", 0.0673, 0.9884, 0.8239], ["C", "4c", 0.1053, 0.4719, 0.8404], ["C", "4c", 0.1309, 0.4713, 0.5482], ["C", "4c", 0.1352, 0.9732, 0.9642], ["C", "4c", 0.1436, 0.4672, 0.0527], ["C", "4c", 0.1498, 0.7901, 0.5296], ["C", "4c", 0.1755, 0.3497, 0.6607], ["C", "4c", 0.1919, 0.6279, 0.5973], ["C", "4c", 0.224, 0.4707, 0.7747], ["C", "4c", 0.2349, 0.9695, 0.9978], ["C", "4c", 0.2386, 0.4701, 0.091], ["H", "4c", 0.036, 0.1024, 0.153], ["H", "4c", 0.044, 0.8944, 0.163], ["H", "4c", 0.055, 0.4594, 0.123], ["H", "4c", 0.068, 0.5014, 0.533], ["H", "4c", 0.069, 0.4394, 0.358], ["H", "4c", 0.073, 0.8854, 0.778], ["H", "4c", 0.074, 0.0104, 0.291], ["H", "4c", 0.081, 0.0934, 0.789], ["H", "4c", 0.098, 0.8204, 0.545], ["H", "4c", 0.122, 0.8654, 0.996], ["H", "4c", 0.126, 0.0734, 0.009], ["H", "4c", 0.126, 0.7724, 0.436], ["H", "4c", 0.129, 0.2764, 0.668], ["H", "4c", 0.169, 0.4614, 0.222], ["H", "4c", 0.209, 0.9434, 0.185], ["H", "4c", 0.215, 0.9724, 0.817], ["H", "4c", 0.222, 0.1474, 0.615], ["H", "4c", 0.238, 0.4014, 0.448], ["H", "4c", 0.249, 0.6064, 0.594], ["O", "4c", 0.0488, 0.4774, 0.7256], ["O", "4c", 0.1261, 0.4029, 0.4362], ["O", "4c", 0.2117, 0.6398, 0.727], ["O", "4c", 0.2134, 0.9277, 0.5711], ["O", "4c", 0.2458, 0.254, 0.6561], ["N", "4c", 0.0798, 0.4684, 0.9305], ["N", "4c", 0.1169, 0.4621, 0.1397], ["N", "4c", 0.1986, 0.465, 0.8749]]}}, "measured": ["Measured at 293 K: a = 16.734 Å, b = 7.830 Å, c = 12.028 Å and β = 119.12° (Birnbaum et al., Acta Crystallographica C, 1998; COD 2007915). The relaxed volume is 5.0% smaller. In the measured cell, the relaxed fractional coordinates put every atom but H within 0.18 Å of its measured place, and every H within 0.32 Å. A measured place of H is often rough, above all where it was found with X-rays, which hardly see H and put it too near the atom that it is bonded to."], "notes_on_the_results": {"notes": ["DFT reaches this structure both by itself and after a learned potential has taken the relaxation's first steps. No distortion of lower symmetry was looked for, except any that an order of spins or orbitals brings, so the crystal may be unstable against one.", "Its volume ends 5% smaller than in the measured structure from which it began. The calculation leaves out thermal and zero-point expansion.", "The strongest bonds, judged by their lengths, form separate C₁₂H₁₉O₅N₃ groups, and the shortest contact between those is H–O at 1.66 Å. Between atoms other than H it is O–O at 2.62 Å.", "No moments survive from a start with parallel spins.", "The band gap is indirect, from the zone-boundary point k = (1, 0, −0.5) to a point near k = (0.08, 0.49, 0.46). The least direct gap lies at Γ. Here k is in the reciprocal axes of the conventional cell."]}, "run_times": {"relaxation_and_ground_state": ["The learned potential PET-MAD, first guess at the structure, which DFT may not use (78 atoms): 41 s on 4 vCPUs (Intel Xeon).", "r²SCAN+rVV10 single point, 2 runs (78 atoms, 18 k-points, spin-polarised): 17 to 25 s each on 16 vCPUs.", "r²SCAN+rVV10 relaxation, 4 runs (78 atoms): from 21 s (12 k-points, 8 steps) to 90 s (18 k-points, 13 steps) on 16 vCPUs, summing to 3.2 min.", "r²SCAN+rVV10 single point with band energies, 2 runs (78 atoms, 18 k-points): 27 s (bands at 38 k-points) and 55 s (bands at 53 k-points) on 16 vCPUs.", "Together these used 86 vCPU-minutes."]}}